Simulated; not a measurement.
{"formula": "YRh3B", "space_group": "Pm-3m", "property": "electron–phonon coupling and superconductivity", "method": {"name": "An attempt at harmonic phonons and their coupling to the electrons by linear response in r²SCAN, without spin–orbit coupling, and then at the isotropic Eliashberg equations, with an assumed μ* of 0.13, the conventional value (arXiv:cond-mat/9604124), which we take at the phonons' root mean square energy", "program": "dft", "known_error": "In our tests on 39 superconductors it gave 0.3 to 5.5 times the measured transition temperature, and typically 1.3 times, on 20 its λ was typically 1.5 times the value inferred from experiment, and a few metals that hardly superconduct, or don't, got transitions of up to 12 K."}, "notes": ["The DFT code relaxed the crystal again in r²SCAN, where its volume is the same. Linear response gave its harmonic phonons and their coupling to the electrons, on a mesh that stands for a supercell 13 Å wide. The electrons' smearing of 0.4 eV, with which the phonons were calculated, can hide a weak charge-density wave. For the sums over the Fermi surface, the phonons and their coupling were interpolated onto a much denser mesh."], "caution": "Some of these results are doubtful; see the notes after them.", "structure": {"cell": {"a": 4.175}, "sites": [["Y", "1a", 0, 0, 0], ["Rh", "3c", 0, 0.5, 0.5], ["B", "1b", 0.5, 0.5, 0.5]], "relaxed_in": "r²SCAN", "starting_structure": "a measured one from the Crystallography Open Database"}, "values": {"electron_phonon_coupling_lambda": null, "superconducting_temperature_K": null}, "measured": ["The measured superconducting critical temperature is 0.76 K (quoted by Wiendlocha et al., arXiv:cond-mat/0507685, 2005)."], "ground_state": {"method": "r²SCAN", "program": "dft", "energy_above_hull_meV_per_atom": 0, "magnetic_order": "ferromagnetic", "kind_of_order_is_decided_in_this_method": false}, "notes_on_the_results": {"notes": ["No value is given. The ground state has moments, which a run in PBEsol didn't keep, and this calculation is of the crystal without them.", "The run's numbers follow all the same. They may be far off.", "Coupling: λ = 0.28, with 0.76 states per eV per atom at r²SCAN's Fermi level. The density of states is averaged over much less than 0.1 eV, and a mean over that range differs from it. The phonons that couple have a logarithmic mean of 17.2 meV and a root mean square of 24.9 meV, so λ⟨ω²⟩ = 175 meV². That product goes inversely as the mass of the atoms that move, so it weighs light atoms most, and compares the strength of scattering only between crystals of like masses. The highest phonon is 79.5 meV.", "Phonons under 16.6 meV give half of λ. By wavevector, the 45% of the zone that couples most strongly gives half. The three lowest of the 15 branches give 39%. By the atoms that move, Y gives 0.05, Rh gives 0.21 and B gives 0.02.", "Transition: the isotropic Eliashberg equations give none down to 0.1 K with an assumed repulsion of μ* = 0.13, or even 0.10.", "The coupling makes the electrons 1 + λ = 1.28 times as heavy, and with that their heat capacity over the temperature is γ = 11.46 mJ/(mol K²) per formula unit. The bands alone give a plasma energy of E = 3.8 eV and a Fermi speed of v = 0.33 × 10⁶ m/s, in the mean over directions. With no isotropic transition, no gap, penetration depth or coherence length is given.", "With an eighth of the points on the mesh for the Fermi surface, λ comes out within 1%. The full mesh's density of states is within 3% of the converged one. The phonons' own mesh wasn't refined. The phonons were calculated directly at none of the wavevectors that would double the primitive cell, so an instability there could be missed.", "The Fermi level lies on a narrow peak, where the density of states is 25% above its mean over about 0.2 eV either way. The smeared phonons don't feel that peak, and scattering would wash it out, so λ may be too high.", "The remaining notes are on the crystal's structure and ground state.", "The magnetic order is undecided, since the lowest states are too close to rank with confidence. DFT often gives a metal weak moments that the real one lacks, so this one's may not be real."]}, "run_times": {"this_property": ["r²SCAN single point, 2 runs (5 atoms): 6 s (128 k-points) and 8 s (1,372 k-points) on 4 vCPUs (AMD EPYC).", "r²SCAN relaxation (5 atoms, 500 k-points, 3 steps): 7 s on 4 vCPUs (AMD EPYC).", "r²SCAN DFPT electron–phonon coupling with its ground state, Boltzmann resistivity and Eliashberg equations (5 atoms, 9×9×9 k-mesh, 3×3×3 q-mesh, 24×24×24 fine k- and q-mesh): 3.6 min on 16 vCPUs (AMD EPYC).", "Together these used 59 vCPU-minutes."]}}